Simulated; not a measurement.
{"formula": "BaAu2SnS4", "space_group": "C222_1", "property": "second-order optical susceptibility", "method": {"name": "r²SCAN perturbation theory to third order, for the electrons at low frequency with the ions held, on the structure from r²SCAN+rVV10", "program": "The DFT code, with our own scripts for the figures over directions", "known_error": "In our tests on CdTe, ZnGeP₂, GaAs and ZnO, whose gaps in r²SCAN are under 1.5 eV, the largest entries were 1.2, 1.2, 1.35 and 3.2 times those measured with infrared light (ZnO's by Zu et al., arXiv:2304.14532), and a smaller entry was far rougher."}, "notes": ["The response has local fields but no excitons, and keeps r²SCAN's own gap, which is about 1.0 eV on its k-mesh, though a mesh can miss the band edges.", "d is half of χ⁽²⁾, in Voigt's notation with x, y and z along a, b and c. Symmetry, and Kleinman's at low frequency, gives the entries that aren't listed, and all change sign in the inverted crystal.", "A powder's d is Kurtz and Perry's root mean square over orientations, which ignores phase matching. The largest d is a size, without its sign.", "Miller's ratio is the powder's d over the cube of the mean linear susceptibility.", "The values leave out spin–orbit coupling."], "caution": "The crystal's structure or ground state is in some doubt; see the notes after the results.", "structure": {"cell": {"a": 6.709, "b": 10.991, "c": 10.955}, "sites": [["Ba", "4b", 0, 0.2201, 0.25], ["Au", "8c", 0.003, 0.0932, 0.5971], ["Sn", "4a", 0.499, 0, 0], ["S", "8c", 0.2152, 0.3222, 0.0055], ["S", "8c", 0.2137, 0.4885, 0.3202]], "relaxed_in": "r²SCAN+rVV10", "starting_structure": "a calculated one from the Open Quantum Materials Database"}, "values": {"powder_d_pm_per_V": 11.0, "largest_d_with_pump_and_harmonic_polarised_alike_pm_per_V": 15.1, "light_polarised_for_that_d": "at θ = 55° from z and φ = 45° from x", "d_pm_per_V": {"d14": 13.1}, "refractive_indices_for_light_polarised": {"along a": 2.816, "along b": 2.412, "along c": 2.613}, "miller_ratio_pm_per_V": 0.055}, "ground_state": {"method": "r²SCAN+rVV10", "program": "dft", "energy_above_hull_meV_per_atom": 0, "magnetic_order": "none"}, "notes_on_the_results": {"notes": ["The remaining notes are on the crystal's structure and ground state.", "At its size, the gap in r²SCAN+rVV10 is typically 20 to 40% too narrow, by our tests, and can be under half the real one."]}, "run_times": {"this_property": ["r²SCAN DFPT Raman tensors and χ⁽²⁾ with their ground state (16 atoms, 48 k-points, 196-point k-mesh for the density and further k-points of its own for the field's response): 9.8 min on 16 vCPUs (AMD EPYC)."]}}